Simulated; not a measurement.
{"conductor": "OsAl (CsCl type)", "space_group": "Pm-3m (221)", "shape": "a free-standing (100) film with both faces ending in Al", "atoms_in_the_bare_cut's_repeat": "Al4Os3", "nominal_thickness_nm_at_r²SCAN's_lattice": 1.05, "series": ["The (100) films of OsAl (CsCl type) with both faces ending in Al", "Conductors' bare films of about 1.15 nm in thickness"], "about": "The ballistic conductance counts the channels that are open along the current, with the atoms at rest. It's the most that this perfect periodic structure could pass, with ideal contacts, and isn't a resistivity: a real line conducts far less once it's longer than a mean free path, and roughness can scatter its surface's states most.", "method": "Plane-wave PAW DFT in VASP, in r²SCAN, PBEsol, RPBE and PBEsol+SOC, at 450 eV, with the datasets Al and Os, about 15 Å of vacuum and no dipole correction. The structure is r²SCAN's, and in PBEsol and RPBE it's scaled evenly to that method's own bulk volume, without being relaxed again. PBEsol+SOC adds spin–orbit coupling to PBEsol's converged potential, without further self-consistency. The self-consistent run, which gives the work function, has a Gaussian smearing of 0.06 eV, and k-points that span 60 Å or more. In its fixed potential we took the bands and their slopes at 864 k-points in r²SCAN, on a mesh that is 3 times as fine near the Fermi level. Our own script then continued each level linearly across its cell of that mesh, found the chemical potential at 300 K, and averaged the number of open channels over the electrons' energies. The bulk's values are calculated likewise, along the same direction. The nominal thickness is that of a layer that holds the conductor's atoms at the bulk's mean volume for an atom. The excess energy is at 0 K, over as much of the bulk crystal as its atoms make, with the rest as Al metal. That is a lower bound, as the conductor may form a richer compound before it can stand beside that element. 1 fΩ m² is 10⁻¹⁵ Ω m², and one quantum is 77.5 µS.", "structure_found_by": "It's a flat cut through the crystal. It keeps r²SCAN's bulk lattice along its plane, in the shortest repeat. PBEsol relaxed all its atoms, both as cut and from a shaken start with no symmetry. The shaken one ended no lower, to within 4 meV, so r²SCAN then relaxed the other. Longer repeats and other packings weren't searched, so it needn't be the lowest form, and a real film might reconstruct or break up. r²SCAN's relaxation has 0.1 eV of smearing, and k-points that span 40 Å or more. With those it also tried a start with parallel moments and one with mixed signs. No moment of 0.1 μB stayed that lowers the cell by 3 meV, so the final runs start with no spin.", "tests": "Our sums gave free electrons' exact conductance within 1% in one, two and three dimensions, but they can miscount at a node or a small gap, usually upwards, unless the mesh there is very fine. Several metals' bulk conductances are within about 1% of those that a second code, our DFT code, gave by another method, and CoSi's and CuAl2's within 3%. A finer mesh moved most tested bulks' by at most about 1%. In seven films, of Cu, Ru, Mo, NiAl, MoP, CoSi and NbAs, a cutoff of 600 eV, 5 Å more vacuum, denser k-points or a finer mesh for the bands moved r²SCAN's conductance by at most 1.1%, its excess energy by 0.4% and its work function by 0.03 eV (0.7%). ", "lab_check": "The conductance hasn't been checked against measurements. The work functions missed our check, on 24 clean faces of ten elements, in films of 1.5 nm or more, against Derry, Kern and Worth's recommended values (as arXiv:1902.07811 quotes them). On average r²SCAN's were 0.28 eV (5.9%) off, PBEsol's 0.20 eV (4.2%) and RPBE's 0.41 eV (8.7%), mostly too low, where our mark was 5%. Their changes between faces were 38 to 43% off, against a mark of 35%, though about 89% had the right sign.", "results": {"r²SCAN": {"ballistic_conductance_along": {"[010]": {"in_quanta_of_2e2_over_h_per_nm_of_width": 12.2, "per_area_of_the_cross_section_per_fOhm_m2": 0.902, "the_bulk's_per_fOhm_m2": 1.26, "over_the_bulk's": 0.718, "quanta_with_the_chemical_potential_shifted_by_eV": {"-0.2": 13.6, "-0.1": 13.6, "+0.1": 10.4, "+0.2": 8.13}, "conductivity_over_the_bulk's_if_all_states_had_one_lifetime": 0.541}, "[011]": {"in_quanta_of_2e2_over_h_per_nm_of_width": 12.0, "per_area_of_the_cross_section_per_fOhm_m2": 0.885, "the_bulk's_per_fOhm_m2": 1.36, "over_the_bulk's": 0.652, "quanta_with_the_chemical_potential_shifted_by_eV": {"-0.2": 13.2, "-0.1": 13.2, "+0.1": 10.2, "+0.2": 7.94}, "conductivity_over_the_bulk's_if_all_states_had_one_lifetime": 0.541}}, "density_of_states_at_the_chemical_potential_per_eV_and_atom_of_the_conductor": 0.536, "the_bulk's_density_of_states": 0.623, "work_function_eV": 3.06, "excess_energy_eV_per_atom": 0.149, "excess_energy_per_nominal_surface_J_m2": 0.93}, "PBEsol": {"lengths_scaled_by": 0.9991, "ballistic_conductance_along": {"[010]": {"in_quanta_of_2e2_over_h_per_nm_of_width": 12.5, "per_area_of_the_cross_section_per_fOhm_m2": 0.92, "the_bulk's_per_fOhm_m2": 1.27, "over_the_bulk's": 0.727, "quanta_with_the_chemical_potential_shifted_by_eV": {"-0.2": 13.4, "-0.1": 13.5, "+0.1": 10.6, "+0.2": 8.35}, "conductivity_over_the_bulk's_if_all_states_had_one_lifetime": 0.54}, "[011]": {"in_quanta_of_2e2_over_h_per_nm_of_width": 12.3, "per_area_of_the_cross_section_per_fOhm_m2": 0.91, "the_bulk's_per_fOhm_m2": 1.37, "over_the_bulk's": 0.664, "quanta_with_the_chemical_potential_shifted_by_eV": {"-0.2": 13.2, "-0.1": 13.1, "+0.1": 10.6, "+0.2": 8.25}, "conductivity_over_the_bulk's_if_all_states_had_one_lifetime": 0.54}}, "density_of_states_at_the_chemical_potential_per_eV_and_atom_of_the_conductor": 0.571, "the_bulk's_density_of_states": 0.643, "work_function_eV": 3.13, "excess_energy_eV_per_atom": 0.178, "excess_energy_per_nominal_surface_J_m2": 1.11}, "RPBE": {"lengths_scaled_by": 1.0117, "ballistic_conductance_along": {"[010]": {"in_quanta_of_2e2_over_h_per_nm_of_width": 12.2, "per_area_of_the_cross_section_per_fOhm_m2": 0.89, "the_bulk's_per_fOhm_m2": 1.23, "over_the_bulk's": 0.722, "quanta_with_the_chemical_potential_shifted_by_eV": {"-0.2": 13.3, "-0.1": 13.3, "+0.1": 10.2, "+0.2": 7.84}, "conductivity_over_the_bulk's_if_all_states_had_one_lifetime": 0.537}, "[011]": {"in_quanta_of_2e2_over_h_per_nm_of_width": 12.0, "per_area_of_the_cross_section_per_fOhm_m2": 0.876, "the_bulk's_per_fOhm_m2": 1.33, "over_the_bulk's": 0.657, "quanta_with_the_chemical_potential_shifted_by_eV": {"-0.2": 12.9, "-0.1": 12.9, "+0.1": 10.1, "+0.2": 7.71}, "conductivity_over_the_bulk's_if_all_states_had_one_lifetime": 0.537}}, "density_of_states_at_the_chemical_potential_per_eV_and_atom_of_the_conductor": 0.599, "the_bulk's_density_of_states": 0.683, "work_function_eV": 3.02, "excess_energy_eV_per_atom": 0.141, "excess_energy_per_nominal_surface_J_m2": 0.86}, "PBEsol+SOC": {"lengths_scaled_by": 0.9991, "ballistic_conductance_along": {"[010]": {"in_quanta_of_2e2_over_h_per_nm_of_width": 12.1, "per_area_of_the_cross_section_per_fOhm_m2": 0.898, "the_bulk's_per_fOhm_m2": 1.21, "over_the_bulk's": 0.741, "quanta_with_the_chemical_potential_shifted_by_eV": {"-0.2": 12.3, "-0.1": 12.4, "+0.1": 10.4, "+0.2": 8.24}, "conductivity_over_the_bulk's_if_all_states_had_one_lifetime": 0.578}, "[011]": {"in_quanta_of_2e2_over_h_per_nm_of_width": 11.4, "per_area_of_the_cross_section_per_fOhm_m2": 0.846, "the_bulk's_per_fOhm_m2": 1.25, "over_the_bulk's": 0.677, "quanta_with_the_chemical_potential_shifted_by_eV": {"-0.2": 11.4, "-0.1": 11.6, "+0.1": 9.9, "+0.2": 7.7}, "conductivity_over_the_bulk's_if_all_states_had_one_lifetime": 0.578}}, "density_of_states_at_the_chemical_potential_per_eV_and_atom_of_the_conductor": 0.596, "the_bulk's_density_of_states": 0.63}}, "agreement_on_the_conductance_per_area": {"[010]": {"range_across_methods_as_percent_of_their_mean": 3, "it_is": "below the bulk's in every method"}, "[011]": {"range_across_methods_as_percent_of_their_mean": 7, "it_is": "below the bulk's in every method"}}, "inside_the_film": {"about": "In r²SCAN. The shares of the conductance along [010] weigh each state by its projections on the atoms' spheres, which favour d orbitals.", "layers": 7, "spacings_of_the_top_layers_in_the_bulk_and_here_A": [[1.499, 1.261], [1.499, 1.559], [1.499, 1.489]], "percent_of_the_conductance_by_layer_from_the_top": [["Al", 1.4], ["Os", 28.1], ["Al", 0.8], ["Os", 39.3], ["Al", 0.8], ["Os", 28.1], ["Al", 1.4]]}, "structure_in_r²SCAN": {"repeat_A": [[2.9976, 0.0, 0.0], [0.0, 2.9976, 0.0]], "currents'_directions": {"[010]": [1.0, 0.0, 0.0], "[011]": [0.707, 0.707, 0.0]}, "atoms_A": [["Al", 0.0, 0.0, 7.691], ["Os", 1.499, 1.499, 8.952], ["Al", 0.0, 0.0, 10.511], ["Os", 1.499, 1.499, 12.0], ["Al", 0.0, 0.0, 13.489], ["Os", 1.499, 1.499, 15.048], ["Al", 0.0, 0.0, 16.309]]}, "run_times": ["r²SCAN relaxation of a bulk crystal, in VASP, 3 runs (1 to 2 atoms): 12 to 28 s each on 16 vCPUs (AMD EPYC).", "r²SCAN bands of a bulk crystal, in VASP (2 atoms): 427 s on 16 vCPUs (AMD EPYC).", "PBEsol relaxation of a bulk crystal, in VASP, 4 runs (1 to 2 atoms): 6 to 10 s each on 16 vCPUs (AMD EPYC, Intel Xeon).", "PBEsol bands of a bulk crystal, in VASP (2 atoms): 176 s on 16 vCPUs (AMD EPYC).", "RPBE relaxation of a bulk crystal, in VASP, 4 runs (1 to 2 atoms): 6 to 12 s each on 16 vCPUs (AMD EPYC).", "RPBE bands of a bulk crystal, in VASP (2 atoms): 134 s on 16 vCPUs (Intel Xeon).", "PBEsol bands with spin–orbit coupling of a bulk crystal, in VASP (2 atoms): 697 s on 16 vCPUs (AMD EPYC).", "PBEsol relaxation of a film, in VASP, 2 runs (7 atoms): 97 to 236 s each on 16 vCPUs (AMD EPYC, Intel Xeon).", "r²SCAN relaxation of a film, in VASP (7 atoms): 137 s on 16 vCPUs (AMD EPYC).", "r²SCAN single point of a film, in VASP, 2 runs (7 atoms): 158 to 450 s each on 16 vCPUs (AMD EPYC).", "r²SCAN bands of a film, in VASP (7 atoms): 1,259 s on 16 vCPUs (AMD EPYC).", "r²SCAN single point of a bulk crystal, in VASP, 2 runs (1 to 2 atoms): 20 to 60 s each on 16 vCPUs (AMD EPYC).", "PBEsol bands of a film, in VASP (7 atoms): 604 s on 16 vCPUs (AMD EPYC).", "PBEsol single point of a bulk crystal, in VASP, 2 runs (1 to 2 atoms): 5 to 34 s each on 16 vCPUs (AMD EPYC, Intel Xeon).", "RPBE bands of a film, in VASP (7 atoms): 770 s on 16 vCPUs (Intel Xeon).", "RPBE single point of a bulk crystal, in VASP, 2 runs (1 to 2 atoms): 24 to 37 s each on 16 vCPUs (AMD EPYC).", "PBEsol bands with spin–orbit coupling of a film, in VASP (7 atoms): 2,241 s on 16 vCPUs (AMD EPYC)."]}